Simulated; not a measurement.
{"formula": "Cs2Co3(N3)8", "space_group": "P2_1/c", "property": "magnetic ground state among collinear orders", "method": {"name": "r²SCAN", "program": "dft", "known_error": "On insulators without a U in our tests, it told rightly whether a magnet has a net moment or is an antiferromagnet in 124 of 135, missed measured ordered moments by 0.4 μB on average, and gave an order to 9 of 22 that really have none. Its competing phases and elements may have used any of our builds. Put on one zero, their energies agreed within 0.13 meV per atom in nine of ten, but about one magnetic run in fifty ended in another state."}, "notes": ["The moments are spins alone, and a site's is that within a sphere whose radius is about 0.4 of its atom's shortest bond.", "A label such as Co1 counts that element's sites, in the structure's order.", "r²SCAN makes azides too stable beside N₂. So an azide can seem stable though the real one would release energy by giving off N₂."], "caution": "Some of these results are doubtful; see the notes after them.", "structure": {"cell": {"a": 11.443, "b": 5.578, "c": 15.91, "beta": 115.82}, "sites": [["Cs", "4e", 0.4538, 0.1391, 0.8436], ["Co", "2a", 0, 0, 0], ["Co", "4e", -0.0016, 0.5007, 0.8936], ["N", "4e", 0.1073, 0.6843, 0.6244], ["N", "4e", 0.1023, 0.6814, 0.4395], ["N", "4e", 0.1103, 0.1662, 0.5295], ["N", "4e", 0.1261, 0.2405, 0.2846], ["N", "4e", 0.1366, 0.1343, 0.7286], ["N", "4e", 0.1263, 0.1145, 0.3431], ["N", "4e", 0.2082, 0.6416, 0.4454], ["N", "4e", 0.2171, 0.6548, 0.6799], ["N", "4e", 0.2266, 0.1474, 0.5681], ["N", "4e", 0.3104, 0.6046, 0.4509], ["N", "4e", 0.3232, 0.6264, 0.7349], ["N", "4e", 0.3375, 0.1258, 0.6061]], "relaxed_in": "r²SCAN", "starting_structure": "a measured one from the Crystallography Open Database"}, "values": {"magnetic_order": "antiferromagnetic", "kind_of_order_is_decided_in_this_method": true, "net_moment_μB_per_formula_unit": 0.0, "site_moments_μB": {"Co1": [2.44, -2.44], "Co2": [2.41, -2.41], "N10": [0.05, -0.05], "N11": [0.04, -0.04], "N12": [0.05, -0.05]}, "list_of_orders": [{"order": "the ground state's order (spins opposed in none of the Co1–Co2 pairs at 3.26 Å, all of the Co2–Co2 pairs at 5.39 Å and all of the Co1–Co2 pairs at 10.35 Å)", "energy_meV_per_magnetic_atom": -10.5}, {"order": "spins opposed in none of the Co1–Co2 pairs at 3.26 Å, all of the Co2–Co2 pairs at 5.39 Å and none of the Co1–Co2 pairs at 10.35 Å", "energy_meV_per_magnetic_atom": -10.5}, {"order": "spins opposed in none of the Co1–Co2 pairs at 3.26 Å, none of the Co2–Co2 pairs at 5.39 Å and all of the Co1–Co2 pairs at 10.35 Å", "energy_meV_per_magnetic_atom": 0.0}, {"order": "parallel spins", "energy_meV_per_magnetic_atom": 0}, {"order": "spins opposed in all of the Co1–Co2 pairs at 3.26 Å, all of the Co2–Co2 pairs at 5.39 Å and all of the Co1–Co2 pairs at 10.35 Å", "energy_meV_per_magnetic_atom": 13.8}]}, "ground_state": {"method": "r²SCAN", "program": "dft", "energy_above_hull_meV_per_atom": 349}, "notes_on_the_results": {"notes": ["By their coarse meshes of k-points, the list's energies can be several meV off.", "Spins are parallel out to 3.37 Å, and opposed in all of the Co2–Co2 pairs at 5.37 Å and in none of the Co1–Co1 pairs at 5.58 Å. The spins form (001) layers 1.5 to 4.1 Å apart, three up and three down.", "This is the lowest state found from 19 collinear starts. The list's distances and energies, per Co, are from rougher runs with fewer k-points, on the structure relaxed from parallel spins. With the two compared states relaxed and with the full k-points, this state lies 11.5 meV per Co below parallel spins. The list leaves out further states, from +1.7 up.", "Without a U, the gap in r²SCAN of a compound with moments on an open d shell can be several times too narrow."]}}